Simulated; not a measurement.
{"step": "Co(CH2CHCH)* → Co* + CH2CHCH*", "face": "CoSi(100)", "about": "Part of a network of reactions for the thermal atomic layer deposition of CoSi on itself. The slab was cut from the crystal at rev-vdW-DF2's lattice (a = 4.419 Å), and is 7.5 Å thick, with its lowest 50% of atoms held and Co and Si outermost. In rev-vdW-DF2 it had the lowest surface energy, by only 1 to 3%, of 29 endings of 6 low-index faces that aren't polar, each in its smallest cell, at chemical potentials midway between those of the film's equilibria with its two neighbouring solids. In rev-vdW-DF2's tests of this slab with Cl, CO and an adatom, a finer k-mesh than the energies' moved an energy of adsorption by up to 0.008 eV (0.5%), a wider cell (where the site was the same) by 0.005 eV (0.3%), and more held layers by 0.01 eV (0.7%), where the percentages are of those energies' mean size. The clean slab has no moment in rev-vdW-DF2, but r²SCAN+rVV10 has a magnetic state that is 20 meV an atom lower, which isn't used.", "method": "Plane-wave PAW DFT in our DFT code. rev-vdW-DF2 made the structures and vibrations, from starts that learned potentials proposed, and r²SCAN+rVV10, optB88-vdW and RPBE are single points on those structures. optB88-vdW is close kin to rev-vdW-DF2, so their agreement shows little, and RPBE has no dispersion, so it binds large fragments too weakly. A star marks what is adsorbed. Each fragment is alone in its cell on a clean face, where a film that grows is crowded and rough. Energies are electronic, with no zero-point energy unless they say so. The slab is Co48Si48, with its lowest 48 atoms held, in a cell of 1.17 nm² by 25 Å, with a dipole correction. Its k-mesh is 2×2 shifted for structures and 3×3 for energies, which are extrapolated from a Gaussian smearing of 0.2 eV. Each energy had a search for lower electronic states. rev-vdW-DF2's also tested for a magnet, and the other methods have spin only where it found one. Wavenumbers are with the slab held still, so by the reduced mass the stretch of a bond to one of its atoms is too low, by up to about half where that atom is much the lighter. Reactants and products are each at their lowest found, and apart, from runs that aren't among those timed here. Atoms count as bonded within 1.22 times the sum of their covalent radii plus 0.1 Å, and hollows of different stacking aren't told apart.", "search": "The learned potential PET-MAD began 32 scans, and refined the lowest, which it also tried at 24 other places. Another learned potential climbed from 32 copies of the lowest tops. DFT tried 4 of the lowest paths, and a lower one may exist. Moves between sites and conformers are taken to be faster than the step. One calculator jumped between all these structures, which is the likely cause of any warning on its trajectory's energy.", "known_errors": ["Against 15 barriers of small molecules on Ru, Rh, Ir and NiAl, derived from measurements (three are those of functionals that match molecular beams, one of them RPBE), the mean absolute error was 0.41 eV (46% of the mean size) in rev-vdW-DF2, 0.50 (55%) in r²SCAN+rVV10, 0.35 (39%) in optB88-vdW and 0.16 (18%) in RPBE. On average rev-vdW-DF2 put the 7 from the gas 0.56 eV (77%) too low, the 5 splittings on the surface 0.29 eV (31%) too low and the 3 recombinations 0.28 eV (22%) too high. In rev-vdW-DF2, 29 differences between them of over 0.2 eV (0.87 on average) were 58% off, and 86% had the right sign. So rev-vdW-DF2 missed our pass mark (0.2 eV and 25%, with differences under 50% off and 85% right in sign). RPBE met it. Trends between faces are barely tested. No measured case had a halogen, a precursor or a large ligand, or was on Mo or a silicide.", "In all 26 whole reactions that were checked against tabulated enthalpies (of metal halides, carbonyls and RuO₄), all four methods put the way from the gaseous precursor to the film too far uphill, by a mean 1.6 to 1.9 eV a molecule (47% to 57% of the mean size). Their spread doesn't show this error, and how it's shared among the steps is unknown.", "A random 162 steps were searched again on PET-MAD alone, about three times as hard and from another seed. In rev-vdW-DF2 its top was over 0.1 eV lower (about 14% of a typical barrier) in 24, and that much higher in 11. Only 10 of the lower ones were converged saddles that lead to the products, and those were at most 0.5 eV lower.", "As a test of the program alone, VASP made r²SCAN+rVV10 single points on the same structures for 1099 steps of smaller fragments without spin. Its barriers differed from our DFT code's by a mean 0.004 eV (0.6% of their mean size), and by at most 0.03."], "outcome": "The top is a saddle that was converged on DFT's forces, with a negative curvature along its mode. DFT relaxations from its two sides gave the structures before and after it. Those could stop at 0.05 eV/Å, so either may be a shelf and no true minimum.", "top_above_the_reactants_eV": {"rev-vdW-DF2": 1.41, "r²SCAN+rVV10": 1.61, "optB88-vdW": 1.4, "RPBE": 1.4, "range": "0.21 eV, 14% of their mean size (0.21 eV without RPBE)"}, "reaction_energy_eV": {"rev-vdW-DF2": 0.58, "r²SCAN+rVV10": 0.68, "optB88-vdW": 0.57, "RPBE": 0.54, "range": "0.14 eV, 24% of their mean size (0.11 eV without RPBE)", "signs": "agree"}, "rates": {"about": "By transition-state theory, at kT/h over the highest in free energy of the top and the two sides, with no tunnelling, diffusion or count of equivalent paths. Where two fragments meet, a constant is per site, and is to be multiplied by both coverages. The adsorbate's atoms vibrate harmonically on a rigid slab, with imaginary modes and those under 50 cm⁻¹ raised to that, which understates the entropy of what is loosely bound.", "°C": [200, 300, 400], "forward": {"rev-vdW-DF2_zero_point_change_to_the_top_eV": -0.07, "rev-vdW-DF2_prefactor_over_the_top_at_300_°C_per_s": "3.2e+12", "log10_rate_constant_per_s": {"rev-vdW-DF2": [-1.7, 0.8, 2.5], "r²SCAN+rVV10": [-3.9, -1.0, 1.0], "optB88-vdW": [-1.7, 0.8, 2.6], "RPBE": [-1.7, 0.8, 2.6], "range": [2.2, 1.8, 1.6], "range_without_RPBE": [2.2, 1.8, 1.6]}}, "backward": {"rev-vdW-DF2_zero_point_change_to_the_top_eV": -0.09, "rev-vdW-DF2_prefactor_over_the_top_at_300_°C_per_s": "2.7e+12", "log10_rate_constant_per_s": {"rev-vdW-DF2": [4.5, 5.9, 6.9], "r²SCAN+rVV10": [3.5, 5.0, 6.2], "optB88-vdW": [4.4, 5.8, 6.8], "RPBE": [4.1, 5.6, 6.6], "range": [1.0, 0.9, 0.7], "range_without_RPBE": [1.0, 0.9, 0.7]}}}, "in_rev-vdW-DF2": {"apart": {"Co(CH2CHCH)*": "Co to 3 Co and 2 Si; C to 1 Co", "Co*": "Co to 3 Co and 2 Si", "CH2CHCH*": "C to 1 Co and 1 Si; C to 1 Co (×2)"}, "along_the_path": {"before": {"eV_against_the_top_on_the_structures_mesh": -1.42, "parting_Co1–C6_Å": 2.01, "bonded": "Co to 3 Co and 2 Si; C to 1 Co and 1 Si"}, "top": {"eV_against_the_top_on_the_structures_mesh": 0.0, "parting_Co1–C6_Å": 2.48, "bonded": "Co to 2 Co and 3 Si; C to 1 Co and 1 Si; C to 1 Co (×2)"}, "after": {"eV_against_the_top_on_the_structures_mesh": -0.2, "parting_Co1–C6_Å": 3.53, "bonded": "Co to 3 Co and 2 Si; C to 1 Co and 1 Si; C to 1 Co (×2)"}}, "at_the_top": {"bonds_to_the_slab_Å": {"Co1–Co(s)": [2.22, 2.5], "Co1–Si(s)": [2.44, 2.46, 2.52], "C2–Si(s)": [1.86], "C2–Co(s)": [2.07], "C4–Co(s)": [2.22], "C6–Co(s)": [2.11]}, "own_bonds_Å": {"C2–H3": 1.1, "C2–C4": 1.41, "C4–H5": 1.1, "C4–C6": 1.52, "C6–H7": 1.15, "C6–H8": 1.11}, "bader_charge_e": -1.02, "bader_charges_e": {"Co1": 0.12, "C2": -0.83, "H3": 0.04, "C4": -0.1, "H5": 0.03, "C6": -0.23, "H7": -0.09, "H8": 0.05}, "work_function_eV": {"clean": 4.79, "with_it": 4.44}, "d_band_centre_of_the_bonded_atoms_when_clean_eV": -1.12, "moment_of_the_cell_μB": 1.74, "largest_move_of_a_slab_atom_Å": 0.26, "wavenumbers_cm-1": "64i 121 175 194 218 276 339 415 485 544 594 733 845 897 984 1040 1162 1284 1355 1387 2449 2915 2975 2996", "structure_Å": "Co1 0.00 0.00 1.10; C2 4.36 -1.16 1.58; H3 5.12 -0.72 2.23; C4 3.03 -0.80 1.87; H5 2.93 -0.04 2.66; C6 1.76 -1.63 1.73; H7 0.94 -1.06 2.30; H8 1.84 -2.55 2.33; Co(s) 0.33 -0.40 -1.06; Si(s) -0.69 1.84 -0.46; Si(s) -1.21 -1.87 0.05; Si(s) 1.83 1.25 0.09; Co(s) -2.22 0.24 -0.02; Si(s) 5.06 -2.02 0.09; Co(s) 3.90 0.23 0.12; Co(s) 1.03 -2.73 0.09"}}, "doubts": ["Some of these results are doubtful; see the notes after them."], "notes_on_the_results": {"doubts": ["Co* has a moment, but r²SCAN+rVV10 would make the whole slab a magnet. So that method ran without spin, and its energy includes rev-vdW-DF2's change with spin, of -0.08 eV.", "The top has a moment, but r²SCAN+rVV10 would make the whole slab a magnet. So that method ran without spin, and its energy includes rev-vdW-DF2's change with spin, of -0.14 eV."]}, "run_times": ["a search for a fragment's poses with the learned potential PET-MAD (104 atoms): 833 s on 16 vCPUs (AMD EPYC).", "a search for a step's saddles with the learned potential PET-MAD (104 atoms): 1,998 s on 16 vCPUs (AMD EPYC).", "rev-vdW-DF2 search for a saddle and its ends in our DFT code, with the learned potential PET-MAD choosing the steps, 2 runs (104 atoms): 1,991 to 3,967 s each on 16 vCPUs (AMD EPYC, Intel Xeon).", "rev-vdW-DF2 relaxation of a slab in our DFT code (96 atoms): 26 s on 16 vCPUs (AMD EPYC).", "rev-vdW-DF2 single point on a slab in our DFT code, with a search for lower electronic states, 3 runs (96 to 104 atoms): 18 to 381 s each on 16 vCPUs (AMD EPYC).", "r²SCAN+rVV10 single point on a slab in our DFT code, with a search for lower electronic states, 2 runs (96 to 104 atoms): 173 to 225 s each on 16 vCPUs (AMD EPYC, Intel Xeon).", "optB88-vdW single point on a slab in our DFT code, with a search for lower electronic states (96 atoms): 42 s on 16 vCPUs (AMD EPYC).", "RPBE single point on a slab in our DFT code, with a search for lower electronic states (96 atoms): 36 s on 16 vCPUs (AMD EPYC).", "searches for saddles and their ends with a learned potential, and not DFT (104 atoms): 21 s on one shared H100.", "rev-vdW-DF2 single point on a slab in our DFT code, with a search for lower electronic states (104 atoms): 835 s on 32 vCPUs (Intel Xeon).", "optB88-vdW single point on a slab in our DFT code, with a search for lower electronic states (104 atoms): 1,286 s on 32 vCPUs (Intel Xeon).", "RPBE single point on a slab in our DFT code, with a search for lower electronic states (104 atoms): 1,060 s on 32 vCPUs (Intel Xeon).", "rev-vdW-DF2 force constants of an adsorbate by finite differences in our DFT code, 2 runs (104 atoms): 1,270 to 1,360 s each on 16 vCPUs (AMD EPYC)."]}